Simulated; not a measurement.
{"material": "amorphous SiO₂/largely crystalline HfO₂ with an oxide layer of 50% Ga and 50% Y", "family": "dipole layers between amorphous silica and largely crystalline hafnia", "design": {"dopant": "Ga", "codopant": "Y", "share": 50}, "added_cations_1e14_per_cm2": {"Ga": 3.63, "Y": 3.63}, "method": "Learned potentials made this structure. NEP89 quenched the two films, and PET-MAD relaxed them, and then, with every mass set to 25 u, melted the middle of the stack at 5000 K, held it at 3200 K for 4.5 ps, cooled it to 1400 K in 9 ps and then to 100 K, and relaxed it. r²SCAN at 500 eV (PAW, Γ point, dipole correction) then relaxed it for up to 12 steps, towards 0.12 eV/Å. Atoms tagged 0 stayed where the potentials put them, and those tagged 2 moved as one body. The undoped stacks' and crystalline oxides' values were calculated beforehand in the DFT code, with the same PAW files. A threshold shift is the vacuum step of a blank, which is the same stack with a layer of HfO₂, less this stack's.", "check_against_measurements": "This method missed its check: for six elements, differences between mean shifts were 0.32 V off, where 0.25 was allowed and predicting no change gives 0.44. That supports a large change's direction, and not its size. The other quantities are unchecked. No measured shift was compared for Ga. Measured with Y alone, in other stacks: −0.14 V for 0.1 nm of its oxide, and −0.22 V for 0.7 nm (Zheng et al., IEEE Transactions on Electron Devices, 2022).", "limits": "There is no silicon channel, gate metal or fixed charge, and the layer was put at the interface by hand. The potentials have no explicit long-range electrostatics. PET-MAD's energies favour large dipoles more than r²SCAN's do, so it probably exaggerates differences between layers. The slab's free faces can set its gap. The melt's height is fixed by an assumed volume for each oxide, which the added thickness mostly repeats.", "note": "This is one small glass. Its step scatters from glass to glass by 0.6 to 1.2 V, depending on the layer, so only the mean of many is a prediction. A state's shares are as the DFT code divides it among the atoms, and another division would give other shares.", "zero_of_the_shifts": "The blank only adds HfO₂ to HfO₂, which should shift nothing, yet its vacuum step lies 0.26 ± 0.05 V from that of the stack with no layer, for an unknown cause. So the zero of these shifts is unsure by about that much, and those from the blank were mostly more negative than the measured ones. This layer's mean shift is negative from the blank and positive from the stack with no layer, so the calculation doesn't show which way it moves a threshold.", "threshold_shift_of_all_cells_V": {"mean": -0.249, "standard_error": 0.071, "cells": 126, "mean_from_the_stack_with_no_layer": 0.009}, "r2SCAN": {"vacuum_step_hafnia_less_silica_eV": -1.657, "slab_gap_eV": 4.049, "highest_filled_state_shares": {"O": 0.94, "Si": 0.01, "Hf": 0.0, "Ga": 0.02, "Y": 0.03}, "lowest_empty_state_shares": {"O": 0.42, "Si": 0.0, "Hf": 0.55, "Ga": 0.02, "Y": 0.01}, "threshold_shift_V": 0.367, "largest_force_left_eV_per_angstrom": 0.048, "dopants": {"Ga": {"effective_coordination_number": 4.26, "oxygen_bond_angstrom": 1.867, "share_of_its_oxygens_on_Si": 0.22, "share_of_its_oxygens_on_Hf": 0.72}, "Y": {"effective_coordination_number": 5.19, "oxygen_bond_angstrom": 2.267, "share_of_its_oxygens_on_Si": 0.33, "share_of_its_oxygens_on_Hf": 0.67}}, "Si_O_Si_bridges": 45, "oxygens_on_one_Si": 7, "O_O_bonds": 0}, "structure_from_the_learned_potentials": {"cell_angstrom": [10.5, 10.5, 29.0], "elements": "O O O Si O Si Si Si Si O O O Si O O Si O O Si O Si O O Si O Si O Si O Si O O O O O Si O O Si O Si O O O O O O Si O O O O O O O Si O Si Si Si Si O Si O O O O O Si O O O O Hf O Hf Hf O O O O O O O O O Hf Hf O O O Hf O Hf O O O O Hf O Hf O O O Hf O Hf Hf O O O O Hf Hf Hf O Hf Hf O Hf O O O Hf Hf Hf O O O Hf O Hf O O O O O O O O Hf O O O O O Ga Y O O O O O Ga Y O O Y O Ga Ga O Y O", "tags": "10100111100101111100001100001000111111010101001000010001111010110101010022122122122221112121112222212211211121221221111211112212122111212111122211111111111111111111", "positions_angstrom": [[3.184, 5.304, 9.966], [8.64, 5.703, 7.584], [2.006, 9.806, 9.292], [5.654, 4.928, 6.774], [6.681, 10.021, 8.883], [5.951, 0.939, 9.147], [1.196, 2.348, 10.956], [0.65, 7.586, 11.681], [1.773, 4.838, 9.363], [6.353, 4.644, 8.22], [8.553, 8.902, 7.465], [7.59, 3.901, 14.642], [1.719, 0.686, 8.565], [5.308, 1.726, 12.225], [5.262, 6.865, 11.222], [9.742, 10.384, 11.4], [4.507, 0.88, 9.939], [0.239, 9.153, 11.689], [2.967, 1.622, 5.996], [2.766, 3.223, 5.685], [8.082, 9.222, 8.963], [2.188, 3.916, 8.054], [7.576, 7.874, 9.78], [8.645, 3.393, 13.503], [8.873, 7.211, 5.437], [7.969, 4.474, 8.431], [9.904, 9.843, 5.425], [2.728, 4.519, 6.638], [0.019, 1.375, 11.576], [0.227, 0.651, 5.966], [0.451, 7.987, 6.806], [4.494, 1.259, 5.502], [7.694, 6.463, 11.923], [9.131, 10.078, 9.883], [8.442, 4.665, 9.976], [2.685, 8.341, 9.448], [1.277, 1.856, 9.473], [6.17, 8.903, 11.884], [8.563, 2.838, 6.043], [2.652, 1.957, 11.649], [8.208, 5.837, 6.013], [6.888, 1.857, 10.125], [2.876, 1.287, 7.59], [5.89, 4.119, 11.136], [8.455, 3.114, 7.656], [5.592, 3.574, 5.909], [10.062, 6.579, 10.993], [9.53, 8.482, 6.252], [0.432, 0.506, 7.581], [6.58, 5.996, 5.966], [1.726, 0.815, 5.303], [1.887, 7.563, 10.619], [4.114, 5.325, 6.9], [0.811, 6.047, 8.592], [7.326, 1.817, 5.627], [6.777, 7.514, 11.145], [3.89, 10.119, 12.234], [3.984, 1.054, 11.467], [4.506, 8.488, 11.716], [1.43, 6.865, 7.34], [6.444, 2.694, 11.447], [1.761, 5.754, 6.189], [8.89, 5.538, 11.299], [1.026, 3.96, 10.615], [8.563, 4.352, 5.357], [1.546, 10.337, 14.167], [5.712, 1.647, 7.741], [4.108, 8.66, 10.13], [5.797, 2.002, 6.17], [9.93, 2.682, 14.198], [2.737, 7.598, 7.971], [9.898, 2.016, 5.662], [8.207, 3.094, 21.883], [9.681, 10.092, 23.268], [2.758, 7.97, 15.638], [9.683, 3.093, 23.268], [1.844, 8.342, 22.164], [1.832, 6.788, 18.059], [0.477, 4.841, 23.635], [2.957, 6.592, 21.88], [8.61, 10.336, 12.521], [5.678, 6.594, 21.686], [8.536, 1.344, 23.696], [3.285, 4.843, 23.694], [8.205, 6.596, 21.884], [3.703, 4.832, 12.935], [5.865, 3.109, 19.424], [3.022, 8.607, 17.664], [0.476, 8.343, 23.638], [7.086, 4.856, 20.005], [5.677, 10.093, 21.687], [5.836, 10.104, 19.494], [4.937, 1.785, 15.382], [8.655, 0.004, 16.971], [0.43, 3.092, 21.68], [5.725, 1.342, 23.643], [2.959, 3.093, 21.879], [8.536, 8.345, 23.696], [4.431, 3.092, 23.27], [10.103, 1.274, 16.397], [7.094, 1.344, 22.172], [3.284, 1.344, 23.693], [1.853, 5.236, 16.003], [1.915, 2.298, 15.453], [7.096, 4.844, 22.17], [6.753, 1.368, 20.073], [3.274, 9.454, 14.409], [0.542, 10.049, 19.496], [0.428, 10.092, 21.681], [1.646, 4.965, 20.04], [0.428, 6.593, 21.681], [8.537, 4.845, 23.695], [5.784, 6.498, 19.375], [7.092, 8.344, 22.173], [1.846, 4.841, 22.164], [9.894, 3.556, 18.483], [3.197, 5.234, 17.679], [8.479, 5.186, 18.222], [4.539, 4.712, 19.242], [4.428, 10.092, 23.271], [4.331, 6.965, 17.981], [4.73, 1.863, 18.34], [2.166, 3.331, 17.944], [3.437, 2.097, 16.712], [1.845, 1.343, 22.164], [9.681, 6.593, 23.267], [7.106, 3.432, 17.752], [5.726, 4.842, 23.64], [3.616, 10.374, 16.468], [4.429, 6.591, 23.27], [5.68, 3.092, 21.686], [6.352, 3.122, 15.945], [6.985, 6.375, 17.867], [6.61, 8.322, 20.008], [3.283, 8.343, 23.692], [6.592, 10.08, 17.602], [0.476, 1.344, 23.635], [1.162, 9.351, 17.73], [3.741, 7.902, 13.047], [9.744, 6.652, 18.81], [0.93, 3.168, 19.556], [2.956, 10.093, 21.88], [8.205, 10.094, 21.884], [5.724, 8.343, 23.645], [7.647, 2.449, 12.556], [7.298, 1.11, 15.598], [5.584, 0.097, 16.159], [0.29, 3.632, 16.283], [1.497, 1.275, 19.948], [9.19, 8.866, 16.186], [4.463, 4.007, 16.491], [9.244, 10.376, 18.887], [9.228, 4.517, 12.507], [4.374, 5.154, 11.329], [6.798, 0.257, 13.385], [5.374, 9.625, 14.621], [1.489, 8.346, 20.125], [2.658, 6.139, 14.098], [4.027, 9.543, 19.091], [0.824, 6.655, 19.721], [0.563, 1.17, 14.815], [0.986, 7.041, 13.144], [0.08, 7.288, 16.654], [9.45, 5.378, 16.472]]}, "structure_after_r2SCAN": {"cell_angstrom": [10.5, 10.5, 29.0], "elements": "O O O Si O Si Si Si Si O O O Si O O Si O O Si O Si O O Si O Si O Si O Si O O O O O Si O O Si O Si O O O O O O Si O O O O O O O Si O Si Si Si Si O Si O O O O O Si O O O O Hf O Hf Hf O O O O O O O O O Hf Hf O O O Hf O Hf O O O O Hf O Hf O O O Hf O Hf Hf O O O O Hf Hf Hf O Hf Hf O Hf O O O Hf Hf Hf O O O Hf O Hf O O O O O O O O Hf O O O O O Ga Y O O O O O Ga Y O O Y O Ga Ga O Y O", "tags": "10100111100101111100001100001000111111010101001000010001111010110101010022122122122221112121112222212211211121221221111211112212122111212111122211111111111111111111", "positions_angstrom": [[3.179, 5.317, 9.954], [8.64, 5.703, 7.584], [1.99, 9.806, 9.289], [5.654, 4.928, 6.774], [6.681, 10.021, 8.883], [5.951, 0.937, 9.134], [1.187, 2.382, 10.939], [0.652, 7.634, 11.648], [1.773, 4.846, 9.349], [6.353, 4.644, 8.22], [8.553, 8.902, 7.465], [7.535, 4.068, 14.488], [1.719, 0.686, 8.565], [5.3, 1.786, 12.176], [5.253, 6.908, 11.188], [9.759, 10.415, 11.382], [4.497, 0.917, 9.907], [0.286, 9.207, 11.647], [2.967, 1.622, 5.996], [2.766, 3.223, 5.685], [8.082, 9.222, 8.963], [2.188, 3.916, 8.054], [7.577, 7.873, 9.762], [8.611, 3.492, 13.408], [8.873, 7.211, 5.437], [7.969, 4.474, 8.431], [9.904, 9.843, 5.425], [2.728, 4.519, 6.638], [0.01, 1.414, 11.553], [0.227, 0.651, 5.966], [0.451, 7.987, 6.806], [4.494, 1.259, 5.502], [7.68, 6.506, 11.91], [9.125, 10.087, 9.88], [8.442, 4.694, 9.967], [2.687, 8.353, 9.432], [1.299, 1.862, 9.47], [6.168, 8.952, 11.836], [8.563, 2.838, 6.043], [2.651, 2.025, 11.635], [8.208, 5.837, 6.013], [6.894, 1.858, 10.099], [2.876, 1.287, 7.59], [5.89, 4.159, 11.056], [8.455, 3.114, 7.656], [5.592, 3.574, 5.909], [10.042, 6.669, 10.942], [9.53, 8.482, 6.252], [0.432, 0.506, 7.581], [6.58, 5.996, 5.966], [1.726, 0.815, 5.303], [1.914, 7.573, 10.619], [4.114, 5.325, 6.9], [0.811, 6.047, 8.592], [7.326, 1.817, 5.627], [6.762, 7.545, 11.121], [3.861, 10.175, 12.158], [3.974, 1.122, 11.426], [4.504, 8.538, 11.663], [1.43, 6.865, 7.34], [6.437, 2.738, 11.381], [1.761, 5.754, 6.189], [8.885, 5.613, 11.255], [1.006, 3.984, 10.591], [8.563, 4.352, 5.357], [1.495, 10.474, 14.053], [5.712, 1.647, 7.741], [4.12, 8.696, 10.077], [5.797, 2.002, 6.17], [9.873, 2.778, 14.115], [2.737, 7.598, 7.971], [9.898, 2.016, 5.662], [8.097, 3.344, 21.658], [9.57, 10.343, 23.043], [2.653, 8.12, 15.511], [9.572, 3.344, 23.043], [1.733, 8.593, 21.94], [1.71, 7.008, 17.859], [0.366, 5.092, 23.41], [2.846, 6.843, 21.655], [8.651, 10.35, 12.524], [5.567, 6.845, 21.461], [8.425, 1.595, 23.471], [3.174, 5.094, 23.469], [8.094, 6.847, 21.659], [3.772, 4.881, 12.919], [5.789, 3.34, 19.216], [2.907, 8.807, 17.518], [0.365, 8.594, 23.414], [7.005, 5.101, 19.779], [5.566, 10.344, 21.462], [5.732, 10.356, 19.293], [4.846, 1.957, 15.236], [8.573, 0.158, 16.792], [0.32, 3.343, 21.455], [5.614, 1.593, 23.418], [2.848, 3.344, 21.655], [8.426, 8.596, 23.472], [4.32, 3.342, 23.045], [10.05, 1.428, 16.313], [6.983, 1.595, 21.947], [3.173, 1.594, 23.468], [1.75, 5.407, 15.874], [1.837, 2.46, 15.298], [6.985, 5.094, 21.945], [6.688, 1.616, 19.863], [3.216, 9.586, 14.286], [0.426, 10.281, 19.274], [0.317, 10.342, 21.456], [1.548, 5.209, 19.797], [0.318, 6.844, 21.456], [8.426, 5.096, 23.47], [5.698, 6.737, 19.155], [6.981, 8.595, 21.948], [1.735, 5.092, 21.94], [9.77, 3.799, 18.276], [3.067, 5.422, 17.574], [8.379, 5.438, 17.958], [4.451, 4.92, 19.075], [4.317, 10.343, 23.046], [4.203, 7.156, 17.822], [4.654, 2.038, 18.181], [2.056, 3.505, 17.776], [3.346, 2.29, 16.561], [1.734, 1.594, 21.939], [9.57, 6.844, 23.043], [6.999, 3.658, 17.529], [5.615, 5.093, 23.415], [3.527, 10.552, 16.303], [4.318, 6.842, 23.045], [5.569, 3.343, 21.461], [6.243, 3.316, 15.747], [6.859, 6.603, 17.623], [6.504, 8.561, 19.787], [3.172, 8.594, 23.467], [6.511, 10.269, 17.422], [0.365, 1.594, 23.411], [1.072, 9.606, 17.521], [3.729, 7.973, 12.986], [9.619, 6.874, 18.584], [0.791, 3.405, 19.354], [2.845, 10.344, 21.656], [8.094, 10.345, 21.659], [5.613, 8.594, 23.42], [7.65, 2.514, 12.471], [7.231, 1.294, 15.43], [5.484, 0.294, 16.007], [0.205, 3.812, 16.108], [1.359, 1.517, 19.727], [9.123, 9.05, 15.96], [4.339, 4.202, 16.333], [9.109, 10.523, 18.715], [9.26, 4.599, 12.448], [4.386, 5.188, 11.292], [6.82, 0.323, 13.307], [5.306, 9.774, 14.504], [1.391, 8.581, 19.891], [2.688, 6.212, 14.028], [3.933, 9.764, 18.913], [0.689, 6.9, 19.496], [0.506, 1.287, 14.725], [0.957, 7.087, 13.121], [0.054, 7.472, 16.324], [9.372, 5.592, 16.226]]}, "run_times": ["melt and quench of 2 cells with the learned potential PET-MAD, 64 runs (164 atoms): 1,965 to 5,488 s each on 4 vCPUs (AMD EPYC, Intel Xeon).", "r²SCAN relaxation, 127 runs (164 atoms): 103 to 983 s each on 16 vCPUs (AMD EPYC, Intel Xeon).", "HSE06 single point, 4 runs (164 atoms): 441 to 606 s each on 16 vCPUs (AMD EPYC)."]}